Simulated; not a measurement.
{"formula": "HoAu2", "space_group": "I4/mmm", "property": "optical response and colour of a metal", "method": {"name": "r²SCAN", "program": "our DFT code", "known_error": "In our tests on 21 metals, its reflectance near 633 nm missed the measured one by 4 percentage points in the median, but by 19 to 28 in copper, TiN and AuAl₂, and in an earlier test by 38 in VN."}, "notes": ["The spectrum is that of independent particles, without local fields or spin–orbit coupling. The free electrons' damping isn't calculated, but taken as 0.1 eV. The transitions between bands are smeared by 0.1 eV, and their lifetimes, which would smooth peaks and dips, are left out.", "A reflectance is a flat surface's at normal incidence, and the colour is that of its mirror reflection in daylight. They and ε are means over polarisations. The film is free-standing and has that mean ε, and the sunlight is AM1.5G. The sphere is far smaller than the wavelength, and a value for a range is a mean over photon energy. The dip is the lowest clear local minimum from 390 to 750 nm, and its place is only rough.", "r²SCAN puts the filled d bands of Au too high, so any transitions from them begin too low, in a true metal by some tenths of an eV. The 4f electrons of Ho are held in the core, so every transition from or to them is missing.", "The lowest plasmon is taken as the first energy at which ε₁ rises through zero with an ε₂ under 2, or under 5 if that zero is sharp. The strongest peak of energy loss can lie far higher. Over 8 eV ε₁ often grazes zero, so the plasmon can be many eV wide, and another zero could have counted. Its energy hasn't been tested against measurement.", "The remaining notes are on the crystal's structure and ground state.", "Ho is calculated as trivalent, with its 4f electrons held in the core, so their moment and levels are left out. Its PAW file is pslibrary's, regenerated with an added f projector that was set by agreement with VASP.", "The ground state's values with spin–orbit coupling are our DFT code's without it, plus the changes that VASP finds in r²SCAN, since our DFT code can't add it with our PAW files that hold 4f electrons in the core."], "values": {"unscreened_plasma_energy_of_free_electrons_eV": 5.11, "least_unscreened_plasma_energy_over_polarisations_eV": 5.03, "polarisation_of_plasmon_and_onset": "none, as they are those of the mean ε", "lowest_plasmon_eV": 11.19, "interband_onset_eV": null, "reflectance_percent": {"450 nm": 39, "550 nm": 59, "633 nm": 55, "650 nm": 55}, "permittivity_at_633_nm": {"ε1": 2.5, "ε2": 24}, "dip_in_reflectance": {"wavelength_nm": 450, "reflectance_percent": 39}, "interband_ε2": {"0.5 eV": 6.0, "0.75 eV": 8.8, "1 eV": 9.4, "1.25 eV": 13, "1.5 eV": 18, "2 eV": 23, "3 eV": 12, "5 eV": 8.4}, "colour_CIELAB": {"L*": 80, "a*": -6, "b*": 16, "C*": 17}, "sunlight_absorbed_by_an_opaque_piece_percent": 47, "daylight_through_a_10_nm_film_percent": 24, "width_of_hyperbolic_range_eV": 0.0, "absorption_of_a_small_sphere_in_water_um2_per_um3": {"400 to 700 nm": 18, "700 to 1350 nm": 6.6}, "mean_interband_ε2_from_800_to_2500_nm": 11}, "structure": {"cell": {"a": 3.701, "c": 8.955}, "sites": [["Ho", "2a", 0, 0, 0], ["Au", "4e", 0, 0, 0.3352]], "relaxed_in": "r²SCAN", "starting_structure": "a measured one from the Crystallography Open Database"}, "ground_state": {"method": "r²SCAN", "program": "our DFT code", "energy_above_hull_meV_per_atom": 0, "magnetic_order_without_4f_moments": "none"}, "notes_on_the_results": {"notes": ["The free electrons' plasma energy is 5.11 eV (5.0 across c and 5.3 along c). The mean ε₁ first rises through zero at 1.05 eV, but with an ε₂ of 12 that is too damped to count as a plasmon. The lowest zero that is sharp, or has little loss, is the plasmon at 11.19 eV.", "Up to 8 eV, the mean ε₂ of the transitions between bands has local peaks of 23 at 1.9 eV, 12 at 3.1 eV, 9.7 at 4.8 eV and 9.3 at 6.3 eV. It is already over 1 at 0.3 eV, the lowest energy that is looked at, so no onset is given. A clear window, in which it stays under 1 just above the plasmon, is looked for only where the plasmon lies under 5 eV.", "At 633 nm, by axis, ε is 4.0 + 26i across c and −0.56 + 19i along c. Depending on the polarisation, it reflects 56% across c and 53% along c, a contrast of 2 points by the unrounded values.", "Between 0.5 and 5 eV, a small sphere of it in water absorbs with its most prominent peak at 3.72 eV, where its cross-section for each volume is 44 μm² per μm³ and ε is −1.2 + 6.3i for the polarisation that absorbs most. By 5 eV that cross-section has risen further, to 55. The sphere's plasmon needs ε₁ near −3.5 and a small ε₂.", "From 3.16 eV to 3.81 eV, ε₁ is negative for one polarisation and positive for another, and that is the widest of several such stretches. But to count as hyperbolic it has to be larger in size than ε₂ in both, and no such range is 0.05 eV wide. Within that stretch it comes nearest at 3.75 eV, where ε is 1.0 + 8.0i across c and −0.80 + 6.2i along c."]}, "run_times": {"this_property": ["Our DFT code, r²SCAN single point with independent-particle optics (3 atoms, 972 k-points, 24 empty bands): 5.8 min on 4 vCPUs (AMD EPYC)."]}}